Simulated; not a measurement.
{"formula": "CaInBi2", "space_group": "P4/mmm", "property": "optical response and colour of a metal", "method": {"name": "r²SCAN+rVV10", "program": "dft", "known_error": "In our tests on 21 metals, its reflectance near 633 nm missed the measured one by 4 percentage points in the median, but by 19 to 28 in copper, TiN and AuAl₂, and in an earlier test by 38 in VN."}, "notes": ["The spectrum is that of independent particles, without local fields or spin–orbit coupling. The free electrons' damping isn't calculated, but taken as 0.1 eV. The transitions between bands are smeared by 0.1 eV, and their lifetimes, which would smooth peaks and dips, are left out.", "A reflectance is a flat surface's at normal incidence, and the colour is that of its mirror reflection in daylight. They and ε are means over polarisations. The film is free-standing and has that mean ε, and the sunlight is AM1.5G. The sphere is far smaller than the wavelength, and a value for a range is a mean over photon energy.", "The lowest plasmon is taken as the first energy at which ε₁ rises through zero with an ε₂ under 2, or under 5 if that zero is sharp. The strongest peak of energy loss can lie far higher. Over 8 eV ε₁ often grazes zero, so the plasmon can be many eV wide, and another zero could have counted. Its energy hasn't been tested against measurement."], "values": {"unscreened_plasma_energy_of_free_electrons_eV": 6.73, "least_unscreened_plasma_energy_over_polarisations_eV": 5.02, "polarisation_of_plasmon_and_onset": "across c", "lowest_plasmon_eV": 11.87, "interband_onset_eV": null, "reflectance_percent": {"450 nm": 67, "550 nm": 72, "633 nm": 76, "650 nm": 77}, "permittivity_at_633_nm": {"ε1": -17, "ε2": 14}, "interband_ε2": {"0.5 eV": 71, "0.75 eV": 56, "1 eV": 53, "1.25 eV": 39, "1.5 eV": 21, "2 eV": 13, "3 eV": 9.0, "5 eV": 5.3}, "plasmonic_quality_−ε1/ε2_at_633_nm": 1.2, "colour_CIELAB": {"L*": 88, "a*": 1, "b*": 5, "C*": 5}, "sunlight_absorbed_by_an_opaque_piece_percent": 23, "daylight_through_a_10_nm_film_percent": 27, "width_of_hyperbolic_range_eV": 0.0, "absorption_of_a_small_sphere_in_water_um2_per_um3": {"400 to 700 nm": 16, "700 to 1350 nm": 2.2}, "mean_interband_ε2_from_800_to_2500_nm": 46}, "structure": {"cell": {"a": 4.969, "c": 4.676}, "sites": [["Ca", "1a", 0, 0, 0], ["In", "1c", 0.5, 0.5, 0], ["Bi", "2e", 0, 0.5, 0.5]], "relaxed_in": "r²SCAN+rVV10", "starting_structure": "a calculated one from the Alexandria database"}, "ground_state": {"method": "r²SCAN+rVV10", "program": "dft", "energy_above_hull_meV_per_atom": 64, "magnetic_order": "none"}, "notes_on_the_results": {"notes": ["The free electrons' plasma energy is 6.73 eV (7.4 across c and 5.0 along c). The plasmon is given for light polarised across c, where the crystal conducts best. With the transitions between bands, the lowest plasmon lies at 11.87 eV, where that polarisation's ε₁ rises through zero and ε₂, with the free electrons' part, is 0.49.", "For light polarised across c, the ε₂ of the transitions between bands is already over 1 at 0.3 eV, the lowest energy that is looked at, so no onset is given. A clear window, in which it stays under 1 just above the plasmon, is looked for only where the plasmon lies under 5 eV.", "At 633 nm, by axis, ε is −21 + 11i across c and −9.3 + 20i along c. Depending on the polarisation, it reflects 82% across c and 64% along c, a contrast of 18 points.", "The absorption of a small sphere of it in water has no strong, clear peak between 0.5 and 5 eV, but rises to 99 μm² per μm³ by 5 eV. The sphere's plasmon needs ε₁ near −3.5 and a small ε₂.", "From 0.72 eV to 1.01 eV, ε₁ is negative for one polarisation and positive for another. But to count as hyperbolic it has to be larger in size than ε₂ in both, and no such range is 0.05 eV wide. Within that stretch it comes nearest at 0.88 eV, where ε is −79 + 65i across c and 4.7 + 58i along c."]}, "run_times": {"this_property": ["r²SCAN+rVV10 single point with independent-particle optics (4 atoms, 500 k-points, 37 empty bands, k·p interpolation between the k-points): 3.3 min on 4 vCPUs (AMD EPYC)."]}}